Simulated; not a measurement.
{"formula": "RbBaDyBr6", "space_group": "P-31c", "property": "band gap", "method": {"name": "HSE06, without phonons or spin–orbit coupling", "program": "our DFT code"}, "notes": ["Real 4f levels can lie within the gap, and absorb light below it.", "The remaining notes are on the crystal's structure and ground state.", "Dy is calculated as trivalent, with its 4f electrons held in the core, so their moment and levels are left out. Its PAW file is pslibrary's, regenerated with an added f projector that was set by agreement with VASP."], "structure": {"cell": {"a": 7.943, "c": 13.219}, "sites": [["Rb", "2b", 0, 0, 0], ["Ba", "2c", "1/3", "2/3", 0.25], ["Dy", "2d", "2/3", "1/3", 0.25], ["Br", "12i", 0.0397, 0.3869, 0.6279]], "relaxed_in": "r²SCAN+rVV10", "starting_structure": "a calculated one from the Alexandria database"}, "values": {"band_gap_eV": 5.72, "gap_type": "indirect", "valence_top_at": "Γ", "conduction_bottom_at": "M", "least_direct_gap_eV": 5.78, "least_direct_gap_at": "Γ"}, "ground_state": {"method": "r²SCAN+rVV10", "program": "our DFT code", "energy_above_hull_meV_per_atom": 65, "band_gap_eV": 4.97, "magnetic_order_without_4f_moments": "none"}, "notes_on_the_results": {"on_the_method": {"known_error": "In our tests on ten ionic halides to which it gave 4 to 6 eV, HSE06 was 1.1 to 2.6 eV narrower than the measured band gap."}}, "run_times": {"this_property": ["Our DFT code, HSE06 single point with band energies (18 atoms, 12 k-points, bands at 2 k-points): 2.6 min on 16 vCPUs (Intel Xeon)."]}}